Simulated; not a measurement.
{"formula": "Rb2UO2F4", "space_group": "C2/m", "property": "effective masses", "method": {"name": "r²SCAN without spin–orbit coupling or phonons, as the bare bands' conductivity masses, averaged over each edge's carriers at 300 K", "program": "The DFT code and BoltzTraP2 26.3.1"}, "notes": ["A carrier's mass is the harmonic mean over directions.", "The distance to the next band is the least at one k-point, among the states within 0.1 eV of the edge.", "A density-of-states mass gives the effective density of states at 300 K, and can lie under the conductivity mass where a band isn't parabolic.", "Values are capped at 50 mₑ. A heavier mass is only rough, and the interpolation's noise can make it far too light.", "In reality an actinide's 5f bands are much changed by spin–orbit coupling and by correlation, which are left out, so the figures for any edge that is made of them are only a rough guide.", "Coordinates of k are in the reciprocal axes of the conventional cell.", "The remaining notes are on the crystal's structure and ground state.", "Where empty 5f levels set the gap, that in r²SCAN can be far narrower than a hybrid functional's, and we haven't tested it against measurement.", "With spin–orbit coupling a gap in r²SCAN is usually too narrow, so it needn't be nearer the real one than the gap without."], "caution": "Some of these results are doubtful; see the notes after them.", "structure": {"cell": {"a": 10.637, "b": 6.446, "c": 4.757, "beta": 92.04}, "sites": [["Rb", "4i", 0.3376, 0, 0.6952], ["U", "2a", 0, 0, 0], ["O", "4i", 0.1344, 0, 0.2457], ["F", "8j", 0.0919, 0.255, 0.7786]], "relaxed_in": "r²SCAN", "starting_structure": "a calculated one, made by putting other elements into a structure from the Materials Project or the Crystallography Open Database and relaxing it with the learned potential PET-OMat"}, "values": {"electron_mass_mₑ": "over 50", "electron_masses_by_direction_mₑ": {"along c": 30, "along b": "over 50", "normal to the bc plane": "over 50"}, "electron_density_of_states_mass_mₑ": 34, "effective_density_of_conduction_states_at_300_K_per_cm3": 5.1e+21, "conduction_bottom_at": "zone-boundary point k = (0, 0, 0.5)", "distance_to_the_next_conduction_band_eV": 0.31, "hole_mass_mₑ": 22, "hole_masses_by_direction_mₑ": {"at 10° from the normal to the bc plane": 11, "along b": 33, "at 10° from c": "over 50"}, "hole_density_of_states_mass_mₑ": 15, "effective_density_of_valence_states_at_300_K_per_cm3": 1.5e+21, "valence_top_at": "zone-boundary point k = (1, 0, 0)", "distance_to_the_next_valence_band_eV": 0.81}, "ground_state": {"method": "r²SCAN", "program": "dft", "energy_above_hull_meV_per_atom": 0, "magnetic_order": "none"}, "notes_on_the_results": {"notes": ["Electrons, whose edge lies at the zone-boundary point k = (0, 0, 0.5): 29.6 mₑ along c, 2200 along b and 16000 normal to the bc plane, with a harmonic mean of 87. Their density-of-states mass, with all bands and valleys, is 34.4 mₑ. At the edge's own wavevector, the next band lies 0.37 eV higher. Among the states within 0.1 eV of the edge, that vertical distance falls to about 0.31 eV.", "Holes, whose edge lies at the zone-boundary point k = (1, 0, 0): 10.6 mₑ at 10° from the normal to the bc plane, 33.1 along b and 71 at 10° from c, with a harmonic mean of 21.7. Their density-of-states mass, with all bands and valleys, is 15.0 mₑ. At the edge's own wavevector, the next band lies 0.87 eV lower. Among the states within 0.1 eV of the edge, that vertical distance falls to about 0.81 eV."], "on_the_method": {"known_error": "We have no test on bands as narrow as its electrons' and holes', whose masses depend strongly on the functional, and whose real carriers often hop as small polarons."}}, "run_times": {"this_property": ["r²SCAN single point with band energies, 2 runs (9 atoms, 50 k-points): 22 s (bands at 95 k-points) and 22 s (bands at 94 k-points) on 4 vCPUs (Intel Xeon).", "r²SCAN single point with band energies, 2 runs (9 atoms, 50 k-points, bands at 320 k-points): 8 to 13 s each on 16 vCPUs.", "BoltzTraP2, band interpolation and Boltzmann transport (9 atoms, 3 bands, 149 irreducible k-points): 4 s on 4 vCPUs (Intel Xeon).", "Together these used 8.8 vCPU-minutes."]}}